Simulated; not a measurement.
{"formula": "Cu2In2SeS3", "space_group": "C2", "property": "orbital make-up of the electronic states", "method": {"name": "r²SCAN, with Löwdin's projections of the states", "program": "our DFT code", "known_error": "In our tests on 61 crystals, our DFT code and VASP agreed within 0.05 eV on a centre and 1 point on a share nine times in ten, but another choice of orbitals often changes a share by 10 to 60% of itself, and typically moves a centre by 0.1 eV, or by 0.3 for an early metal's d and 0.7 for a metal's p."}, "notes": ["Our DFT code projects the states on free atoms' orbitals, made orthogonal by Löwdin's method, and our own script averages over energy, so counts and shares are approximate.", "A shell's centre is the mean energy of the middle 80% of its filled states, over all its element's atoms, and its marks are the means around their 10% and 90% points. Its count includes its share of the bonds, so a formally empty shell has one too.", "The shares of the highest filled and the lowest empty state are means over any states that are degenerate with them. Those within 0.3 eV can differ, since a flatter band nearby can outweigh that state.", "The rest of the states lies in shells that aren't named, such as most elements' outer s, or in no orbital, as between the atoms. At the lowest empty state it is so large that the named shells are a poor description. Most metals' empty p shells aren't projected on, so their neighbours' counts and shares take in part of that weight.", "These states are calculated without spin–orbit coupling, which would split In 5p and Se 4p.", "The remaining notes are on the crystal's structure and ground state.", "r²SCAN puts Cu's and Ag's filled d levels too high, so such a compound's gap is typically 0.6 to 1.1 eV too narrow, and can close."], "caution": "Some of these results are doubtful; see the notes after them.", "structure": {"cell": {"a": 12.567, "b": 5.592, "c": 5.586, "beta": 116.3}, "sites": [["Cu", "4c", 0.1324, 0, 0.3984], ["In", "4c", 0.1263, 0.4806, 0.8718], ["Se", "2a", 0, 0.7727, 0], ["S", "2b", 0, 0.2086, 0.5], ["S", "4c", 0.25, 0.7367, 0.7243]], "relaxed_in": "r²SCAN", "starting_structure": "a calculated one from the Open Quantum Materials Database"}, "values": {"filled_shells": {"Cu 3d": {"electrons_per_atom": 9.8, "centre_eV": -1.75, "lower_mark_eV": -3.8, "upper_mark_eV": -0.7}, "In 5s": {"electrons_per_atom": 1.0, "centre_eV": -7.01, "lower_mark_eV": -13.7, "upper_mark_eV": -2.9}, "In 5p": {"electrons_per_atom": 1.5, "centre_eV": null, "lower_mark_eV": null, "upper_mark_eV": -1.9}, "Se 4p": {"electrons_per_atom": 4.7, "centre_eV": -3.57, "lower_mark_eV": -6.0, "upper_mark_eV": -0.9}, "S 3p": {"electrons_per_atom": 4.8, "centre_eV": -4.12, "lower_mark_eV": -6.3, "upper_mark_eV": -1.3}}, "shares_within_0.3_eV_of_the_valence_band_top_percent": {"Cu 3d": 51, "S 3p": 32, "Se 4p": 12, "In 5p": 1, "the rest": 3}, "shares_within_0.3_eV_of_the_conduction_band_bottom_percent": {"In 5s": 30, "S 3p": 16, "Se 4p": 9, "Cu 3d": 7, "In 5p": 1, "the rest": 38}, "shares_of_the_highest_filled_state_percent": {"Cu 3d": 50, "S 3p": 39, "Se 4p": 9, "the rest": 2}, "shares_of_the_lowest_empty_state_percent": {"In 5s": 34, "S 3p": 8, "Se 4p": 8, "Cu 3d": 3, "the rest": 47}}, "ground_state": {"method": "r²SCAN", "program": "our DFT code", "energy_above_hull_meV_per_atom": 3, "magnetic_order": "none"}, "notes_on_the_results": {"notes": ["Part of In 5p lies far down, among the s bands, which pull its lower mark down to −13.9 eV, and can pull its centre too, which comes out at −6.54 eV, so neither is given as a value.", "Energies are from the valence-band top, and states are counted down to −12 eV, or −17 for In 5s, In 5p, Se 4p and S 3p. A shell may have gaps between its marks, so its centre is a mean and needn't be a level. Weight in a distant band can pull a mark far out, and the centre too.", "At the conduction-band bottom the band is so light that few k-points lie near it, so the shares within 0.3 eV of it may be off by 10 points."]}, "run_times": {"this_property": ["Our DFT code, r²SCAN single point with density of states (8 atoms, 6×6×6 k-mesh, 11×11×11 k-mesh for the density of states): 83 s on 16 vCPUs (Intel Xeon)."]}}